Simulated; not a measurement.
{"formula": "BiTiNbO6", "space_group": "P-31c", "property": "effective masses", "method": {"name": "r²SCAN without spin–orbit coupling or phonons, as the bare bands' conductivity masses, averaged over each edge's carriers at 300 K", "program": "The DFT code and BoltzTraP2 26.3.1", "known_error": "Without spin–orbit coupling, masses in compounds of Tl, Pb, Bi, Po or At can be far off, and in our tests on two lead chalcogenides were about four times the measured ones or more."}, "notes": ["A carrier's mass is the harmonic mean over directions.", "The distance to the next band is the least at one k-point, among the states within 0.1 eV of the edge.", "Spin–orbit coupling on its heavy atoms can change the masses markedly.", "The remaining notes are on the crystal's structure and ground state.", "With spin–orbit coupling a gap in r²SCAN is usually too narrow, so it needn't be nearer the real one than the gap without."], "values": {"electron_mass_mₑ": 0.97, "electron_masses_by_direction_mₑ": {"in the ab plane": 1.2, "along c": 0.69}, "electron_density_of_states_mass_mₑ": 2.7, "effective_density_of_conduction_states_at_300_K_per_cm3": 1.1e+20, "conduction_bottom_at": "M", "distance_to_the_next_conduction_band_eV": 0.01, "hole_mass_mₑ": 0.57, "hole_masses_by_direction_mₑ": {"in the ab plane": 0.55, "along c": 0.62}, "hole_density_of_states_mass_mₑ": 0.56, "effective_density_of_valence_states_at_300_K_per_cm3": 1.1e+19, "valence_top_at": "Γ", "distance_to_the_next_valence_band_eV": 1.15}, "structure": {"cell": {"a": 5.216, "c": 9.884}, "sites": [["Bi", "2b", 0, 0, 0], ["Ti", "2c", "1/3", "2/3", 0.25], ["Nb", "2d", "2/3", "1/3", 0.25], ["O", "12i", 0.0036, 0.3707, 0.1412]], "relaxed_in": "r²SCAN", "starting_structure": "a calculated one from the Alexandria database"}, "ground_state": {"method": "r²SCAN", "program": "dft", "energy_above_hull_meV_per_atom": 21, "magnetic_order": "none"}, "notes_on_the_results": {"notes": ["The remaining notes are on the crystal's structure and ground state.", "Another structure of this formula, one from the Materials Project in space group P1, lies 11 meV per atom below the crystal.", "Without spin–orbit coupling, a wide gap in r²SCAN of an oxide of Bi is typically within about 10% of the measured edge of absorption."]}, "run_times": {"this_property": ["r²SCAN single point with band energies (18 atoms, 48 k-points, bands at 40 k-points): 15 s on 4 vCPUs (AMD EPYC).", "r²SCAN single point with band energies, 4 runs (18 atoms, 48 k-points): from 14 s (bands at 251 k-points) to 31 s (bands at 320 k-points) on 16 vCPUs (AMD EPYC), summing to 79 s.", "BoltzTraP2, band interpolation and Boltzmann transport (18 atoms, 5 bands, 507 irreducible k-points): 6 s on 4 vCPUs (Intel Xeon).", "Together these used 22 vCPU-minutes."]}}